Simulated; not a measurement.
{"formula": "KMgPuBr6", "space_group": "P-31c", "property": "electric field gradients and quadrupole couplings", "method": {"name": "r²SCAN+U (U = 1 eV on Pu)", "program": "dft", "known_error": "In our tests on 74 crystals, none a known magnet or with a U, 83 quadrupole couplings lay typically 10% from the measured ones, but small ones can be far off, and in four salts with nearly degenerate d orbitals Fe's Mössbauer splittings were mostly 1.6 to 3 times too large."}, "notes": ["The gradients are for atoms at rest. Vzz is the tensor's principal value of largest size. A coupling is the size of eQVzz/h, for the isotope's tabulated quadrupole moment Q (Stone, IAEA, INDC(NDS)-0833, 2021).", "Spin–orbit coupling is left out, which can move the gradients at and beside Pu. In our tests it moved some heavy elements' by next to nothing, and Bi's in Bi₂Se₃ by over half.", "The remaining notes are on the crystal's structure and ground state.", "With spin–orbit coupling a gap in r²SCAN+U is usually too narrow, so it needn't be nearer the real one than the gap without.", "r²SCAN+U can choose the wrong magnetic order, or give one to a crystal that really has none."], "caution": "The crystal's structure or ground state is in some doubt; see the notes after the results.", "structure": {"cell": {"a": 7.239, "c": 14.138}, "sites": [["K", "2b", 0, 0, 0], ["Mg", "2c", "1/3", "2/3", 0.25], ["Pu", "2d", "2/3", "1/3", 0.25], ["Br", "12i", 0.0209, 0.3762, 0.1387]], "relaxed_in": "r²SCAN+U (U = 1 eV on Pu)", "starting_structure": "a calculated one from the Alexandria database"}, "values": {"sites": {"K": {"Vzz_1e21_V_per_m2": -0.36, "asymmetry": 0.23, "isotope": "39K", "quadrupole_coupling_size_MHz": 0.519, "highest_NQR_line_MHz": 0.262}, "Mg": {"Vzz_1e21_V_per_m2": -0.089, "asymmetry": 0.39, "isotope": "25Mg", "quadrupole_coupling_size_MHz": 0.428, "highest_NQR_line_MHz": 0.125}, "Pu": {"Vzz_1e21_V_per_m2": null}, "Br": {"Vzz_1e21_V_per_m2": -11.0, "asymmetry": 0.23, "isotope": "79Br", "quadrupole_coupling_size_MHz": 81.9, "highest_NQR_line_MHz": 41.3}}}, "ground_state": {"method": "r²SCAN+U", "program": "dft", "energy_above_hull_meV_per_atom": 21, "magnetic_order": "ferromagnetic", "kind_of_order_is_decided_in_this_method": false}, "notes_on_the_results": {"notes": ["In 10²¹ V/m², Vzz comes out as +11.2 (asymmetry 0.33) at Pu. That isn't given as a value, since the f shell may be partly filled, and this calculation can't be relied on for which of its orbitals are filled.", "By Löwdin's projections, Br's p orbital along the axis of Vzz holds 1.89 electrons, and the two across it 1.82 each on average. These counts move charge from anions to cations, so they compare only between sites with like neighbours, and to about 0.03 electron. In our tests an imbalance of under 0.2 electron followed the gradient poorly.", "The gradients are those of the magnetic state, whose order, uneven filling of the orbitals or slight distortion can give a site a gradient or an asymmetry that the structure's symmetry forbids. Where it makes a site's atoms differ, the largest is given. Vzz runs from −11.0 to −9.8 at Br. An NQR line leaves out the hyperfine field of that order, which would split it.", "The remaining notes are on the crystal's structure and ground state.", "The ground state's moments on plutonium are the spins alone, without the orbital moments that spin–orbit coupling brings. The real moments on plutonium, and their order, may be quite different, or they may vanish.", "The magnetic order is undecided, since the lowest states are too close to rank with confidence. The spins lie 7.2 Å or more apart and hardly couple, so they would be paramagnetic at all but the lowest temperatures.", "An order of the f orbitals shifts atoms by up to 0.02 Å, which is averaged out in the structure that is given.", "The electrons with a U may settle in several states, and this is the lowest that a search found in this cell."]}, "run_times": {"this_property": ["r²SCAN+U single point with electric field gradients (18 atoms, 60 k-points, spin-polarised): 67 s on 16 vCPUs (Intel Xeon).", "r²SCAN+U single point (18 atoms, 60 k-points, spin-polarised): 76 s on 16 vCPUs (Intel Xeon).", "Together these used 38 vCPU-minutes."]}}